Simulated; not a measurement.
{"formula": "C11H9F2N3O", "space_group": "P-1", "property": "band gap", "method": {"name": "HSE06, without phonons or spin–orbit coupling, but for the values that name the coupling", "program": "dft", "known_error": "In our tests on crystals of molecules or rare-gas atoms, HSE06's gap was 2 to 4.6 eV narrower than our G₀W₀'s and 3.8 narrower than one measured band gap, though 0.3 above one edge of absorption."}, "notes": ["HSE06's band edges were sought on its k-mesh, at points where the ground state's bands lie at or near their edges, and where its own levels pointed to a narrower gap. So a place that symmetry doesn't fix is usually taken from those bands, and is only rough.", "Coordinates of k are in the reciprocal axes of the conventional cell."], "structure": {"cell": {"a": 6.777, "b": 7.336, "c": 11.017, "alpha": 103.58, "beta": 89.84, "gamma": 110.63}, "sites": [["C", "2i", 0.0449, 0.2012, 0.2367], ["C", "2i", 0.0463, 0.2357, 0.1089], ["C", "2i", 0.0734, 0.2912, 0.868], ["C", "2i", 0.0943, 0.8092, 0.5551], ["C", "2i", 0.1195, 0.7431, 0.0816], ["C", "2i", 0.1276, 0.7687, 0.9613], ["C", "2i", 0.1354, 0.7895, 0.6857], ["C", "2i", 0.236, 0.2689, 0.0512], ["C", "2i", 0.253, 0.2976, 0.9314], ["C", "2i", 0.342, 0.8672, 0.3862], ["C", "2i", 0.4557, 0.6352, 0.3854], ["H", "2i", 0.0617, 0.298, 0.4866], ["H", "2i", 0.1014, 0.9612, 0.5588], ["H", "2i", 0.1584, 0.6481, 0.682], ["H", "2i", 0.258, 0.7497, 0.1339], ["H", "2i", 0.2818, 0.9097, 0.732], ["H", "2i", 0.3081, 0.9923, 0.3679], ["H", "2i", 0.371, 0.2702, 0.1042], ["H", "2i", 0.3981, 0.3206, 0.8853], ["H", "2i", 0.4589, 0.4662, 0.6371], ["O", "2i", 0.1927, 0.1682, 0.2779], ["N", "2i", 0.2542, 0.7743, 0.4745], ["N", "2i", 0.3252, 0.6237, 0.4754], ["N", "2i", 0.4712, 0.7827, 0.3271], ["F", "2i", 0.0873, 0.32, 0.7516], ["F", "2i", 0.3159, 0.802, 0.9128]], "relaxed_in": "r²SCAN+rVV10", "starting_structure": "a measured one from the Crystallography Open Database"}, "values": {"band_gap_eV": 4.47, "gap_type": "indirect, but nearly direct", "valence_top_at": "Γ", "conduction_bottom_at": "near k = (−0.37, 0.41, 0.19)", "least_direct_gap_eV": 4.5, "least_direct_gap_at": "near k = (0.33, −0.33, 0)", "band_gap_with_spin_orbit_eV": 4.47}, "ground_state": {"method": "r²SCAN+rVV10", "program": "dft", "energy_above_hull_meV_per_atom": 327, "band_gap_eV": 3.52, "magnetic_order": "none"}, "notes_on_the_results": {"notes": ["Spin–orbit coupling doesn't change the gap in r²SCAN on this structure, and so is taken not to change HSE06's.", "The remaining notes are on the crystal's structure and ground state.", "Its volume ends 8% smaller than in the measured structure from which it began. The calculation leaves out thermal and zero-point expansion."]}, "run_times": {"this_property": ["HSE06 single point with band energies (52 atoms, 18 k-points, bands at 9 k-points): 34 s on 16 vCPUs (AMD EPYC).", "r²SCAN single point, 2 runs (52 atoms): 7 s (18 k-points) and 13 s (90 k-points) on 16 vCPUs.", "r²SCAN single point with band energies, 2 runs (52 atoms, 18 k-points): 13 s (bands at 39 k-points) and 20 s (bands at 111 k-points) on 16 vCPUs (AMD EPYC).", "r²SCAN+SOC single point with band energies (52 atoms, 18 k-points, with a search for the band edges over many further k-points): 21 s on 16 vCPUs (AMD EPYC).", "Together these used 29 vCPU-minutes.", "Of these, the runs added for a study of the band edges with spin–orbit coupling (methods run: r²SCAN, r²SCAN+SOC) used 20 vCPU-minutes.", "A calculation may also rest on runs that weren't added for it."]}}